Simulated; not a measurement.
{"formula": "Y4SnSeS2", "space_group": "P2/m", "property": "plasma frequency and Fermi velocity", "method": {"name": "r²SCAN", "program": "The DFT code and BoltzTraP2 26.3.1", "known_error": "In our tests on 28 metals, its plasma frequencies missed the measured ones by 13% in the median and were mostly too high, most of all in the magnets Fe and FeSn, at 1.7 and 2.6 times the measured."}, "notes": ["BoltzTraP2 interpolated the bands from 793 irreducible k-points. The sums over the Fermi surface are at 300 K, without spin–orbit coupling. The plasma frequency is Drude's, unscreened. All electrons are taken to have one mean free path λ, which isn't calculated. Correlations that make electrons heavier are left out."], "structure": {"cell": {"a": 7.086, "b": 4.069, "c": 7.086, "beta": 109.36}, "sites": [["Y", "2m", 0.2455, 0, 0.7336], ["Y", "2n", 0.2604, 0.5, 0.2678], ["Sn", "1a", 0, 0, 0], ["Se", "1e", 0.5, 0.5, 0], ["S", "1f", 0, 0.5, 0.5], ["S", "1g", 0.5, 0, 0.5]], "relaxed_in": "r²SCAN", "starting_structure": "a calculated one from the Alexandria database"}, "values": {"plasma_frequency_eV": 3.39, "rms_fermi_velocity_1e5_m_per_s": 5.62, "resistivity_times_mean_free_path_1e-16_ohm_m2": 25.1, "lowest_plasma_frequency_eV": 3.1, "highest_plasma_frequency_eV": 3.61, "resistivity_times_mean_free_path_along_best_axis_1e-16_ohm_m2": 22.5, "resistivity_times_mean_free_path_along_worst_axis_1e-16_ohm_m2": 28.6}, "ground_state": {"method": "r²SCAN", "program": "dft", "energy_above_hull_meV_per_atom": 50, "magnetic_order": "none"}, "notes_on_the_results": {"notes": ["The plasma frequency is 3.61 eV at 7° from a, 3.44 at 7° from the normal to the ab plane and 3.10 along b, with a root mean square of 3.39. On their own k-mesh, these sums have 0.33 states per eV and atom at the Fermi level.", "The resistivity times λ is 22.5 × 10⁻¹⁶ Ω m² at 13° from the normal to the bc plane, 25.1 at 13° from c and 28.6 along b, with a harmonic mean of 25.1."]}, "run_times": {"this_property": ["r²SCAN single point with band energies, 5 runs (8 atoms, 240 k-points): from 9 s (bands at 113 k-points) to 14 s (bands at 793 k-points) on 16 vCPUs (AMD EPYC), summing to 59 s.", "BoltzTraP2, band interpolation and Boltzmann transport, 3 runs (8 atoms): from 4 s (4 bands, 113 irreducible k-points) to 6 s (5 bands, 793 irreducible k-points) on 4 vCPUs (AMD EPYC), summing to 15 s.", "Together these used 17 vCPU-minutes."]}}